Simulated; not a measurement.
{"formula": "CsLiHg2Cl6", "space_group": "R-3", "property": "electric field gradients and quadrupole couplings", "method": {"name": "r²SCAN+rVV10", "program": "dft", "known_error": "These runs use's own PAW data, which differ from the ground state's."}, "notes": ["The gradients are for atoms at rest. Vzz is the tensor's principal value of largest size. A coupling is the size of eQVzz/h, for the isotope's tabulated quadrupole moment Q (Stone, IAEA, INDC(NDS)-0833, 2021).", "Spin–orbit coupling is left out, which can move the gradients at and beside Hg. In our tests it moved some heavy elements' by next to nothing, and Bi's in Bi₂Se₃ by over half.", "We haven't compared a gradient at Hg with measurement, so the known error doesn't cover it.", "The remaining notes are on the crystal's structure and ground state.", "The gap of a halide in r²SCAN+rVV10 is typically 25 to 35% too narrow, by our tests."], "values": {"sites": {"Cs": {"Vzz_1e21_V_per_m2": -7.77, "asymmetry": 0.0, "isotope": "133Cs", "quadrupole_coupling_size_MHz": 0.645, "highest_NQR_line_MHz": 0.138}, "Li": {"Vzz_1e21_V_per_m2": -0.009, "asymmetry": 0.0, "isotope": "7Li", "quadrupole_coupling_size_MHz": 0.0087, "highest_NQR_line_MHz": 0.0043}, "Hg": {"Vzz_1e21_V_per_m2": 3.34, "asymmetry": 0.0, "Vzz_axis": "along c", "isotope": "201Hg", "quadrupole_coupling_size_MHz": 31.3, "highest_NQR_line_MHz": 15.6}, "Cl": {"Vzz_1e21_V_per_m2": -7.07, "asymmetry": 0.35, "isotope": "35Cl", "quadrupole_coupling_size_MHz": 14.0, "highest_NQR_line_MHz": 7.13}}}, "structure": {"cell": {"a": 6.604, "c": 24.729}, "sites": [["Cs", "3a", 0, 0, 0], ["Li", "3b", 0, 0, 0.5], ["Hg", "6c", 0, 0, 0.1703], ["Cl", "18f", 0.004, 0.3233, 0.5595]], "relaxed_in": "r²SCAN+rVV10", "starting_structure": "a calculated one from the Alexandria database"}, "ground_state": {"method": "r²SCAN+rVV10", "program": "dft", "energy_above_hull_meV_per_atom": 49, "magnetic_order": "none"}, "notes_on_the_results": {"notes": ["The remaining notes are on the crystal's structure and ground state.", "The crystal's relaxation began in space group P1 with 10 atoms in the primitive cell, and ended within 0.03 Å of the higher symmetry of space group R-3."]}, "run_times": {"this_property": ["r²SCAN+rVV10 single point with electric field gradients (10 atoms, 140 k-points): 29 s on 4 vCPUs (Intel Xeon)."]}}